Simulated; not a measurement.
{"formula": "YScH2Cl4", "space_group": "P-6m2", "property": "effective masses", "method": {"name": "r²SCAN+rVV10 without spin–orbit coupling or phonons, as the bare bands' conductivity masses, averaged over each edge's carriers at 300 K", "program": "The DFT code and BoltzTraP2 26.3.1"}, "notes": ["A carrier's mass is the harmonic mean over directions.", "The distance to the next band is the least at one k-point, among the states within 0.1 eV of the edge.", "Values are capped at 50 mₑ. A heavier mass is only rough, and the interpolation's noise can make it far too light.", "The remaining notes are on the crystal's structure and ground state.", "The gap of a halide in r²SCAN+rVV10 is typically 25 to 35% too narrow, by our tests."], "caution": "Some of these results are doubtful; see the notes after them.", "values": {"electron_mass_mₑ": 4.0, "electron_masses_by_direction_mₑ": {"in the ab plane": 2.6, "along c": "over 50"}, "electron_density_of_states_mass_mₑ": 6.7, "effective_density_of_conduction_states_at_300_K_per_cm3": 4.4e+20, "conduction_bottom_at": "A", "distance_to_the_next_conduction_band_eV": 0.0, "hole_mass_mₑ": 3.3, "hole_masses_by_direction_mₑ": {"in the ab plane": 2.7, "along c": 5.5}, "hole_density_of_states_mass_mₑ": 3.9, "effective_density_of_valence_states_at_300_K_per_cm3": 1.9e+20, "valence_top_at": "Γ", "distance_to_the_next_valence_band_eV": 0.55}, "structure": {"cell": {"a": 3.602, "c": 12.923}, "sites": [["Y", "1a", 0, 0, 0], ["Sc", "1b", 0, 0, 0.5], ["H", "1c", "1/3", "2/3", 0], ["H", "1f", "2/3", "1/3", 0.5], ["Cl", "2h", "1/3", "2/3", 0.3715], ["Cl", "2i", "2/3", "1/3", 0.1387]], "relaxed_in": "r²SCAN+rVV10", "starting_structure": "a calculated one from the Open Quantum Materials Database"}, "ground_state": {"method": "r²SCAN+rVV10", "program": "dft", "energy_above_hull_meV_per_atom": 23, "magnetic_order": "none"}, "notes_on_the_results": {"notes": ["The conduction band comes within 0.02 eV of its bottom at Γ too.", "Electrons, whose edge lies at A: 2.65 mₑ in the ab plane and 1800 along c, with a harmonic mean of 3.98. Their band comes within 0.02 eV of that edge at Γ, where the gap counts as direct. Their density-of-states mass, with all bands and valleys, is 6.74 mₑ. Two bands meet at the edge, to within 5 meV."], "on_the_method": {"known_error": "We have no test on bands as narrow as its electrons' and holes', whose masses depend strongly on the functional, and whose real carriers often hop as small polarons."}}, "run_times": {"this_property": ["r²SCAN+rVV10 single point with band energies, 2 runs (8 atoms, 98 k-points): 9 s (bands at 57 k-points) and 11 s (bands at 111 k-points) on 4 vCPUs (Intel Xeon).", "r²SCAN+rVV10 single point with band energies, 2 runs (8 atoms, 98 k-points, bands at 320 k-points): 10 to 15 s each on 16 vCPUs (Intel Xeon).", "BoltzTraP2, band interpolation and Boltzmann transport (8 atoms, 4 bands, 144 irreducible k-points): 3 s on 4 vCPUs (AMD EPYC).", "Together these used 8.2 vCPU-minutes."]}}